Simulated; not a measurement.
{"formula": "SrMn2As2", "space_group": "P-3m1", "property": "relaxed structure and ground state", "method": {"name": "PBEsol", "program": "dft", "in_general": "The crystal is relaxed with density functional theory in a plane-wave PAW code, using PBEsol, a GGA functional, with spin. DFT starts from a learned potential's guess (PET-MAD or PET-OMat) where that lies near the starting structure, and from the starting structure too where the guess goes far. A few collinear magnetic orders are tried wherever a moment survives, and the relaxation keeps the starting symmetry unless such an order lowers it. All this is at 0 K, for perfectly ordered crystals, without zero-point energy, spin–orbit coupling, a Hubbard U or long-range dispersion forces."}, "values": {"volume_Å3_per_atom": 21.04, "density_g_per_cm3": 5.48, "formation_energy_eV_per_atom": -0.476, "band_gap_eV": 0.0, "magnetic_order": "antiferromagnetic", "net_spin_moment_μB_per_formula_unit": 0.0, "largest_atomic_spin_moment_μB": 3.27}, "structure": {"cell": {"a": 4.114, "c": 7.175}, "sites": [["Sr", "1a", 0, 0, 0], ["Mn", "2d", "1/3", "2/3", 0.3902], ["As", "2d", "1/3", "2/3", 0.722]], "relaxed_in": "PBEsol", "starting_structure": "a calculated one from the Materials Project", "before_relaxation": {"space_group": "P-3m1", "cell": {"a": 4.076, "c": 7.351}, "sites": [["Sr", "1a", 0, 0, 0], ["Mn", "2d", "1/3", "2/3", 0.3877], ["As", "2d", "1/3", "2/3", 0.718]]}}, "notes_on_the_results": {"notes": ["Relaxed SrMn₂As₂: space group P-3m1, 5 atoms in the primitive cell, 21.04 Å³ per atom, 5.48 g/cm³", "Neighbours: Sr has 6 As at 3.10 Å [SrAs₆ octahedron, angles 83 to 97°]. Mn has 4 As (1 at 2.38 and 3 at 2.51 Å) and 3 Mn at 2.85 Å [MnAs₄ tetrahedron]. As has 4 Mn (1 at 2.38 and 3 at 2.51 Å) and 3 Sr at 3.10 Å. The shortest Sr–Mn distance is 3.67 Å.", "Formation energy: −0.476 eV per atom, from fcc Sr (space group Fm-3m), α-Mn (space group I-43m, taken as ferrimagnetic, unlike the real metal) and grey As (space group R-3m).", "Magnetism: antiferromagnetic, with no net moment. Spins are opposed in all of the Mn–Mn pairs at 2.85 Å and in none at 4.11 Å. The spins form alternating (001) layers, 1.6 to 5.6 Å apart. The moments within atomic spheres, whose radii are about 0.4 of each atom's shortest bond and so grow with it, are Mn ±3.27 μB.", "This is the lowest state found from 21 collinear starts. On one structure close to the final one, rougher runs with fewer k-points give the states these energies in meV per Mn, by the share of Mn–Mn pairs that are opposed: this order (all at 2.85 Å and all at 6.08 Å), −297; all at 2.85 Å and none at 6.08 Å, −287; 2/3 at 2.85 Å and 1/3 at 6.08 Å, −207; 1/3 at 2.85 Å and 1/3 at 6.08 Å, −76; parallel, 0. With each relaxed and with the full k-points, this state lies 213 meV per Mn below parallel spins. The list leaves out further states, from −28 up.", "Band gap (PBEsol): none, so it is a metal. The density of states at the Fermi level, averaged over about 0.1 eV, is 0.41 per eV per atom."]}, "run_times": {"this_calculation": ["The learned potential PET-OMat, first guess at the structure, which DFT may not use (5 atoms): 8 s on 4 vCPUs (Intel Xeon).", "PBEsol single point, 29 runs: from 3 s (5 atoms, 375 k-points, light settings) to 15 s (5 atoms, 1,352 k-points, spin-polarised) on 4 vCPUs (AMD EPYC), summing to 3.4 min.", "PBEsol single point, 7 runs (10 atoms, spin-polarised): from 5 s (288 k-points, light settings) to 17 s (676 k-points) on 16 vCPUs, summing to 52 s.", "PBEsol relaxation, 3 runs (5 atoms, spin-polarised, 6 steps): from 9 s (405 k-points) to 14 s (450 k-points) on 4 vCPUs (AMD EPYC), summing to 32 s.", "PBEsol relaxation, 2 runs (10 atoms, spin-polarised): 6 s (225 k-points, 6 steps) and 8 s (80 k-points, 5 steps) on 16 vCPUs.", "PBEsol single point with band energies (5 atoms, 1,352 k-points, bands at 238 k-points, spin-polarised): 10 s on 16 vCPUs (AMD EPYC).", "Together these used 36 vCPU-minutes."]}}